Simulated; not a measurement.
{"property": "how strain changes a hop's barrier", "host": "fcc Ag", "formula": "Ag", "defect": "Mg on a site of Ag paired with a vacancy of Ag", "symbol": "Mg_Ag–v_Ag", "method": "Plane-wave PAW DFT, in a supercell of 108 sites with 4×4×4 k-points, Methfessel–Paxton smearing of 0.2 eV and the defect's own symmetry, at 0 K and without vibrations, dispersion or spin–orbit coupling. The starts are the lowest form and the highest saddle of the lowest path for long-range travel that a search with elastic bands had found in r²SCAN, without strain and with an older build. That path keeps the vacancy within 4.2 Å of the guest. PBEsol relaxed the atoms to 0.005 eV/Å without strain, and to 0.01 at each strain of the series. The saddle, to twice those forces, came from a minimum-mode search on 2×2×2 k-points that tested its curvature and order once but not its ends, and was mostly followed by relaxations across that mode and our own Newton steps along it. r²SCAN and RPBE each moved the atoms again, without strain. Each method has its own lattice and elastic constants, and its cutoff's middle is 390 eV in PBEsol, 450 eV in r²SCAN and 390 eV in RPBE. Each relaxed cell was searched for lower electronic states of that symmetry. A strained one starts from the unstrained structure and magnetic order, so another form may come lower under strain. Dipoles come from the stress less the perfect supercell's, averaged over the defect's own symmetry.", "known_error": "This kind missed its check against measurements. The main methods missed five measured migration volumes, all small and four of them in metals, by 93% of their mean size on average, and one in its sign. PBEsol came within 15% on average of ten activation volumes of diffusion in Cu, Ag, Au and Al, but those are mostly the vacancy's formation. Five interstitials' anisotropies at rest in bcc metals came within 4% on average, though four were measured only as one range. No compound or saddle's anisotropy was checked. The k-mesh suits the barrier and the migration volume, in which its error mostly cancels, but is coarse for each state's own relaxation volume and dipole. ", "definitions": "Strain and stress are positive in tension. The conventional cell's a lies along x and its b in the plane of x and y, and tensors are listed as xx, yy, zz, yz, xz and xy. The elastic dipole is minus the formation energy's slope in the strain, with the atoms' chemical potentials fixed. The relaxation volume is that energy's slope in the pressure, where 1 Å³ is 6.24 meV/GPa. It's the crystal's change of volume at a fixed number of sites. An atom's listed neighbours are only its nearest, and may leave out bonds that are over about a tenth longer. So these volumes and the series leave out the new site that a vacancy's atom may take elsewhere, which its formation volume and enthalpy would include. The barrier is the saddle's energy over the lowest form's, which needn't lie beside it, and leaves out the defect's formation. The migration dipole is the saddle's less the mean over the lowest form's orientations, and a positive migration volume means that pressure raises the barrier. Under biaxial strain the crystal is a film on the named plane with a free face, and under uniaxial stress a bar along the named direction with free sides, both by linear elasticity. Slopes are for the printed orientation under each equivalent plane or direction. The series takes at each sign the one that lowers the energy most, as if the defect could turn, and does so for the form and the saddle separately, so it gives the easiest copy of this hop, which needn't be enough for long-range travel. The barrier's slopes hold only while a strain splits the lowest form's orientations by less than kT.", "notes": ["In this host even 6×6×6 k-points leave a solute's relaxation volume somewhat uncertain. "], "host_crystal": {"space_group": "Fm-3m", "a_b_c_Å": {"PBEsol": [4.054, 4.054, 4.054], "r²SCAN": [4.105, 4.105, 4.105], "RPBE": [4.211, 4.211, 4.211]}, "volume_per_atom_Å3": {"PBEsol": 16.65, "r²SCAN": 17.29, "RPBE": 18.67}, "bulk_modulus_GPa": {"PBEsol": 119, "r²SCAN": 103, "RPBE": 74}, "elastic_constants_in_PBEsol_GPa": {"C11": 144, "C12": 106, "C44": 53}}, "lowest_form": {"structure_in_PBEsol": {"point_group_within_0.04_Å": "4mm", "in_words": "One Mg has 12 Ag at 2.86 to 2.87 Å, and lies on a site of Ag, which in the perfect crystal has 12 neighbours at a mean 2.87 Å. A site of Ag, which in the perfect crystal has 12 neighbours at a mean 2.87 Å, is empty, with 12 Ag at 2.83 Å from its middle.", "nearest_atoms_Å": ["Mg 2.02 0.00 0.00", "Ag -0.03 2.00 0.00", "Ag -0.03 0.00 2.00", "Ag -4.03 2.00 0.00", "Ag -4.03 0.00 2.00", "Ag -0.03 -2.00 0.00", "Ag -0.03 0.00 -2.00", "Ag -4.03 -2.00 0.00", "Ag -4.03 0.00 -2.00", "Ag -2.03 2.00 2.00", "Ag -2.03 -2.00 2.00", "Ag -2.03 2.00 -2.00", "Ag -2.03 -2.00 -2.00", "Ag 2.02 2.02 2.02", "Ag 2.02 -2.02 2.02", "Ag 2.02 2.02 -2.02", "Ag 2.02 -2.02 -2.02", "Ag 4.06 2.02 0.00", "Ag 4.06 0.00 2.02", "Ag 4.06 -2.02 0.00"]}, "Bader_charges_and_volumes_in_PBEsol": "Mg +1.53 e and 6.2 Å³", "elastic_dipole_eV": {"PBEsol": [-3.3, -3.3, -3.3, 0.0, 0.0, 0.0], "r²SCAN": [-3.4, -3.2, -3.2, 0.0, 0.0, 0.0], "RPBE": [-2.3, -2.1, -2.1, 0.0, 0.0, 0.0]}, "relaxation_volume_Å3": {"PBEsol": -4.4, "r²SCAN": -5.1, "RPBE": -4.7}}, "saddle": {"structure_in_PBEsol": {"point_group_within_0.04_Å": "m", "in_words": "One Mg has 12 Ag at 2.80 to 3.06 Å, and lies 0.15 Å from a site of Ag, which in the perfect crystal has 12 neighbours at a mean 2.87 Å. One Ag lies between the sites, with 4 Ag at 2.65 to 2.66 Å. A site of Ag, which in the perfect crystal has 12 neighbours at a mean 2.87 Å, is empty, with 7 Ag at 2.74 to 2.83 Å and 4 Ag at 3.01 Å from its middle. A site of Ag, which in the perfect crystal has 12 neighbours at a mean 2.87 Å, is empty, with 1 Mg at 2.72 Å, 6 Ag at 2.75 to 2.85 Å and 4 Ag at 3.01 to 3.02 Å from its middle.", "nearest_atoms_Å": ["Mg 2.19 -0.70 0.00", "Ag -0.72 0.25 0.00", "Ag -1.78 1.27 2.20", "Ag -1.78 1.27 -2.20", "Ag 0.31 -0.82 2.20", "Ag 0.31 -0.82 -2.20", "Ag 0.22 -2.69 0.00", "Ag -1.69 3.15 0.00", "Ag -3.67 1.18 0.00", "Ag 2.26 3.21 0.00", "Ag -3.73 -2.77 0.00", "Ag 2.27 1.24 2.04", "Ag 2.27 1.24 -2.04", "Ag 0.27 3.22 2.02", "Ag 0.27 3.22 -2.02", "Ag -3.73 -0.78 2.02", "Ag -1.74 -2.77 2.02", "Ag -3.73 -0.78 -2.02", "Ag -1.74 -2.77 -2.02", "Ag 4.31 1.23 0.00"]}, "Bader_charges_and_volumes_in_PBEsol": "Mg +1.52 e and 6.6 Å³; Ag -0.05 e and 20.7 Å³", "elastic_dipole_eV": {"PBEsol": [-2.7, -3.1, 2.9, 0.0, 0.0, -0.4], "r²SCAN": [-2.8, -3.1, 2.3, 0.0, 0.0, -0.3], "RPBE": [-1.8, -1.9, 2.6, 0.0, 0.0, -0.3]}, "relaxation_volume_Å3": {"PBEsol": -1.3, "r²SCAN": -1.8, "RPBE": -0.8}}, "hop": {"largest_moves_between_its_ends": "Ag by (2.0, 2.0, 0.0) Å", "barrier_eV": {"PBEsol": 0.68, "r²SCAN": 0.59, "RPBE": 0.52}, "migration_dipole_eV": {"PBEsol": [0.6, 0.1, 6.2, 0.0, 0.0, -0.4], "r²SCAN": [0.5, 0.2, 5.6, 0.0, 0.0, -0.3], "RPBE": [0.4, 0.2, 4.8, 0.0, 0.0, -0.3]}, "migration_volume_Å3": {"PBEsol": 3.1, "r²SCAN": 3.3, "RPBE": 3.9}, "slopes_of_the_barrier": {"meV_per_%_of_biaxial_strain": {"(1 1 1), (1 1 -1)": {"PBEsol": -31, "r²SCAN": -27, "RPBE": -24}, "(1 -1 -1), (1 -1 1)": {"PBEsol": -21, "r²SCAN": -19, "RPBE": -17}}, "meV_per_%_of_strain_under_uniaxial_stress": {"[1 0 0]": {"PBEsol": 20, "r²SCAN": 20, "RPBE": 17}, "[0 1 0]": {"PBEsol": 27, "r²SCAN": 24, "RPBE": 19}, "[0 0 1]": {"PBEsol": -58, "r²SCAN": -53, "RPBE": -45}}}, "classical_rates_with_an_assumed_prefactor_of_1e13_per_s": {"at_400_°C": {"log10_of_hops_per_s": {"PBEsol": 7.9, "r²SCAN": 8.6, "RPBE": 9.1}, "factor_at_1_GPa_of_pressure": {"PBEsol": 0.72, "r²SCAN": 0.7, "RPBE": 0.66}, "range_of_the_methods_in_decades": 1.2}}}, "agreement_of_the_methods": "Each of the defect's volumes and slopes has 3 methods. Of the 8 that aren't close to zero, they agree on every sign, and their range is a median 20% of the largest size.", "series_in_PBEsol": {"hydrostatic_pressure": {"volume_change_%": [-1.5, 0.0, 1.5], "pressure_GPa": [1.87, 0.0, -1.7], "lowest_form": {"mean_distance_from_Mg_to_its_12_nearest_Ag_Å": [2.849, 2.865, 2.882], "mean_distance_from_an_empty_site_of_Ag_to_its_neighbours_Å": [2.811, 2.829, 2.847]}, "saddle": {"mean_distance_from_Mg_to_its_12_nearest_Ag_Å": [2.886, 2.902, 2.919], "mean_distance_from_an_empty_site_of_Ag_to_its_neighbours_less_any_that_has_left_its_site_Å": [2.864, 2.88, 2.896]}, "barrier_eV": [0.713, 0.678, 0.644]}, "biaxial_strain_on_(1 1 1)_unless_another_is_named": {"strain_%": [-2.0, -1.0, 0.0, 1.0, 2.0], "stress_GPa": [-4.72, -2.18, 0.0, 1.84, 3.35], "volume_change_per_unit_strain": 1.12, "lowest_form": {"mean_distance_from_Mg_to_its_12_nearest_Ag_Å": [2.841, 2.853, 2.865, 2.877, 2.89], "mean_distance_from_an_empty_site_of_Ag_to_its_neighbours_Å": [2.802, 2.815, 2.829, 2.842, 2.856]}, "saddle": {"plane": ["(1 -1 -1)", "(1 -1 -1)", null, "(1 1 1)", "(1 1 1)"], "mean_distance_from_Mg_to_its_12_nearest_Ag_Å": [2.876, 2.889, 2.902, 2.914, 2.926], "mean_distance_from_an_empty_site_of_Ag_to_its_neighbours_less_any_that_has_left_its_site_Å": [2.857, 2.868, 2.88, 2.893, 2.909]}, "barrier_eV": [0.718, 0.698, 0.678, 0.645, 0.602]}, "uniaxial_stress_along_[1 0 0]_unless_another_is_named": {"strain_%": [-1.0, 0.0, 1.0], "stress_GPa": [-0.51, 0.0, 0.56], "volume_change_per_unit_strain": 0.15, "lowest_form": {"mean_distance_from_Mg_to_its_12_nearest_Ag_Å": [2.864, 2.865, 2.867], "mean_distance_from_an_empty_site_of_Ag_to_its_neighbours_Å": [2.827, 2.829, 2.83]}, "saddle": {"direction": ["[0 1 0]", null, "[0 0 1]"], "mean_distance_from_Mg_to_its_12_nearest_Ag_Å": [2.903, 2.902, 2.905], "mean_distance_from_an_empty_site_of_Ag_to_its_neighbours_less_any_that_has_left_its_site_Å": [2.877, 2.88, 2.881]}, "barrier_eV": [0.649, 0.678, 0.619]}}, "run_times": ["PBEsol relaxation and search for lower states of the perfect supercell, in the DFT code (108 atoms): 141 s on 16 vCPUs (AMD EPYC).", "PBEsol relaxation and search for lower states, in the DFT code (107 atoms): 451 s on 16 vCPUs (Intel Xeon).", "PBEsol relaxations and searches for lower states under strain of the perfect supercell, in the DFT code, 6 runs (108 atoms): 252 to 901 s each on 16 vCPUs (AMD EPYC).", "PBEsol relaxations and searches for lower states under strain, in the DFT code, 2 runs (107 atoms): 482 to 1,044 s each on 16 vCPUs (AMD EPYC, Intel Xeon).", "PBEsol relaxations and searches for lower states under strain, in the DFT code, in which at least one calculation stopped for want of memory (107 atoms): 642 s on 16 vCPUs (Intel Xeon).", "PBEsol relaxations and searches for lower states under strain, in the DFT code (107 atoms): 1,632 s on 32 vCPUs (Intel Xeon).", "PBEsol saddle search, in the DFT code (107 atoms): 2,186 s on 16 vCPUs (Intel Xeon).", "PBEsol saddle search and search for lower states, in the DFT code, in which at least one calculation stopped for want of memory (107 atoms): 1,102 s on 16 vCPUs (Intel Xeon).", "PBEsol saddle search and search for lower states, in the DFT code (107 atoms): 322 s on 32 vCPUs (AMD EPYC).", "PBEsol saddle searches and searches for lower states under strain, in the DFT code, in which at least one calculation stopped for want of memory, 3 runs (107 atoms): 1,367 to 1,410 s each on 16 vCPUs (Intel Xeon).", "PBEsol saddle searches and searches for lower states under strain, in the DFT code, 3 runs (107 atoms): 565 to 3,304 s each on 32 vCPUs (AMD EPYC, Intel Xeon).", "PBEsol saddle searches and searches for lower states under strain, in the DFT code, in which at least one calculation stopped for want of memory (107 atoms): 597 s on 32 vCPUs (AMD EPYC).", "r²SCAN relaxation and search for lower states of the perfect supercell, in the DFT code (108 atoms): 236 s on 16 vCPUs (AMD EPYC).", "r²SCAN relaxation and search for lower states, in the DFT code (107 atoms): 420 s on 16 vCPUs (AMD EPYC).", "r²SCAN saddle search and search for lower states, in the DFT code, in which at least one calculation stopped for want of memory (107 atoms): 1,028 s on 16 vCPUs (AMD EPYC).", "r²SCAN saddle search and search for lower states, in the DFT code (107 atoms): 852 s on 32 vCPUs (AMD EPYC 9755).", "RPBE relaxation and search for lower states of the perfect supercell, in the DFT code (108 atoms): 69 s on 16 vCPUs (AMD EPYC).", "RPBE relaxation and search for lower states, in the DFT code (107 atoms): 237 s on 16 vCPUs (Intel Xeon).", "RPBE saddle search and search for lower states, in the DFT code, in which at least one calculation stopped for want of memory (107 atoms): 744 s on 16 vCPUs (Intel Xeon).", "RPBE saddle search and search for lower states, in the DFT code (107 atoms): 265 s on 32 vCPUs (AMD EPYC)."]}